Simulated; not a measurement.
{"formula": "Zr4TaZn3", "space_group": "P4/mmm", "property": "magnetic ground state among collinear orders", "method": {"name": "r²SCAN", "program": "dft", "known_error": "On metals with no moment on V to Ni or in an f shell in our tests, it told rightly whether a magnet has a net moment or is an antiferromagnet in 4 of 7, gave moments to 7 of 18 that have no magnetic order, and made weak magnets' moments several times too large. Its competing phases and elements may have used any of our builds. Put on one zero, their energies agreed within 0.13 meV per atom in nine of ten, but about one magnetic run in fifty ended in another state."}, "notes": ["The moments are spins alone, and a site's is that within a sphere whose radius is about 0.4 of its atom's shortest bond.", "The values with spin–orbit coupling rest on a further run, with no atom moved and the spins started along c. All the others leave it out.", "The magnetic orders were compared without spin–orbit coupling, which is strong on Ta, and can change which is lowest."], "caution": "Some of these results are doubtful; see the notes after them.", "values": {"magnetic_order": "antiferromagnetic", "kind_of_order_is_decided_in_this_method": true, "net_moment_μB_per_formula_unit": 0.0, "site_moments_μB": {"Ta": [0.37, -0.37]}, "with_spin_orbit": {"sizes_of_spin_moments_μB": {"Ta": 0.34}}, "without_it_on_the_same_k_points": {"sizes_of_spin_moments_μB": {"Ta": 0.36}}, "list_of_orders": [{"order": "spins opposed in all of the Ta–Ta pairs at 3.34 Å and half at 13.64 Å", "energy_meV_per_magnetic_atom": -5.8}, {"order": "the ground state's order (spins opposed in all of the Ta–Ta pairs at 3.34 Å and none at 13.64 Å)", "energy_meV_per_magnetic_atom": -3.5}, {"order": "spins opposed in all of the Ta–Ta pairs at 3.34 Å and all at 13.64 Å", "energy_meV_per_magnetic_atom": -2.6}, {"order": "no moments", "energy_meV_per_magnetic_atom": 0}]}, "structure": {"cell": {"a": 3.336, "c": 13.679}, "sites": [["Zr", "2g", 0, 0, 0.1324], ["Zr", "2g", 0, 0, 0.378], ["Ta", "1c", 0.5, 0.5, 0], ["Zn", "1d", 0.5, 0.5, 0.5], ["Zn", "2h", 0.5, 0.5, 0.2568]], "relaxed_in": "r²SCAN", "starting_structure": "a calculated one from the Alexandria database"}, "ground_state": {"method": "r²SCAN", "program": "dft", "energy_above_hull_meV_per_atom": 51}, "notes_on_the_results": {"notes": ["By their coarse meshes of k-points, the list's energies can be several meV off.", "In a separate calculation of its elastic constants at 0 K, a strain lowered the structure's energy, so it came out mechanically unstable. These values are for it undistorted.", "Spins are opposed in all of the Ta–Ta pairs at 3.34 Å and in none at 4.72 Å. The spins form alternating (110) layers, 2.4 Å apart. Only some starts reach its moments, and DFT often gives such a metal moments that the real one lacks, so this one's may not be real.", "This is the lowest state found from ten collinear starts. The list's distances and energies, per Ta, are from rougher runs with fewer k-points, on the structure relaxed from parallel spins. With the two compared states relaxed and with the full k-points, this state lies 8.5 meV per Ta below the state without moments. The order that is lowest in the list ends 0.3 meV per Ta above this one."]}}